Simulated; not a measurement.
{"material": "RuAl(110) on Al-ended Ti₂AlC(0001) (211 MAX structure)", "family": "metal films on ceramics with which they would react", "design": {"metal": "RuAl(110)", "substrate": "Ti2AlC(0001):Al"}, "interface": "RuAl(110) on Al-ended Ti₂AlC(0001) (211 MAX structure)", "metal_structure": "caesium chloride", "model": "A clean film on a clean face, at 0 K. It is strained to a common cell with at least six of its atoms to a layer, and never to a smaller one or a multiple of that, even where the two lattices match, so it usually meets the face at many different sites. The work of adhesion is the work to part them, or twice the metal's surface energy if that is less. The contact angle follows from it by the Young–Dupré equation.", "method": "r²SCAN+rVV10 with PAW at 450 eV, in the DFT code. The learned potential PET-MAD searched for the face's reconstruction and the film's placing, and DFT relaxed the lowest that it found, with the ceramic's lower half held and the film's outer layers rigid. There is no dipole correction. Each material's crystal and surface energy, and an insulator's band edges, were calculated once beforehand, and aren't among this design's timed runs.", "check_against_measurements": {"summary": "This method failed its check. On 45 pairs that would react, changes in the work of adhesion were 1.3 J/m² from those of liquid drops, mostly read at second hand, where 0.45 was allowed and predicting none gives 0.94. Under half of the large changes had the right sign. The drops' works were divided by 0.78, for temperature. A real drop lies on the products of its reaction, while this film lies on the unreacted crystal. The angle was not scored, and the height and any barrier are unchecked.", "properties": {}}, "known_limit": "The work to part is the strained film's, while the metal's surface energy is the unstrained one. The contact angle, the cap on the work of adhesion and any interface energy therefore mix the two, and may be biased where the strain changes the film's area by over 5%, as it does in this cell. The size of that bias wasn't calculated.", "warnings": ["This face's ending names its highest atoms, or an ionic crystal's highest cation, which needn't make up its whole outer plane.", "The film is perfectly ordered, and none of its elements is let gather at a face. Its contact angle is only formal."], "work_of_adhesion_J_per_m2": 3.97, "work_to_part_J_per_m2": 3.97, "work_to_part_before_sides_relax_J_per_m2": 4.53, "work_to_part_by_PET_MAD_J_per_m2": 3.79, "given_back_as_sides_relax_J_per_m2": {"film": 0.21, "ceramic": 0.34}, "contact_angle_degrees": 62, "metal_surface_energy_J_per_m2": 2.7, "ceramic_surface_energy_mean_of_both_faces_J_per_m2": 2.33, "first_layer_above_highest_ceramic_atom_angstrom": 2.06, "first_layer_to_nearest_ceramic_atom": {"Al–Al": {"least_angstrom": 2.6, "mean_angstrom": 2.71, "film_atoms": 6, "film_atoms_near_the_least": 6, "near_means_within_angstrom": 0.35}, "Al–Ti": {"least_angstrom": 4.56, "mean_angstrom": 4.66, "film_atoms": 6, "film_atoms_near_the_least": 6, "near_means_within_angstrom": 0.35}, "Al–C": {"least_angstrom": 5.65, "mean_angstrom": 5.81, "film_atoms": 6, "film_atoms_near_the_least": 6, "near_means_within_angstrom": 0.35}, "Ru–Al": {"least_angstrom": 2.38, "mean_angstrom": 2.46, "film_atoms": 6, "film_atoms_near_the_least": 6, "near_means_within_angstrom": 0.35}, "Ru–Ti": {"least_angstrom": 4.27, "mean_angstrom": 4.42, "film_atoms": 6, "film_atoms_near_the_least": 6, "near_means_within_angstrom": 0.35}, "Ru–C": {"least_angstrom": 5.45, "mean_angstrom": 5.57, "film_atoms": 6, "film_atoms_near_the_least": 6, "near_means_within_angstrom": 0.35}}, "in_the_top_angstrom_of_a_cell_of_the_bare_face": "1 Al", "area_angstrom2": 80.5, "film_principal_strains": [0.0454, 0.0243], "angle_as_laid_between_film_shortest_in_plane_bond_and_face_shortest_repeat_degrees": 19.1, "k_mesh": [5, 2, 1], "crystals": ["Ti₂AlC is indexed in P63/mmc, with a = 3.049 Å, c = 13.687 Å, as DFT relaxed it. It started from the Materials Project's entry mp-12990, which PET-MAD relaxed first.", "RuAl is indexed in Pm-3m, with a = 2.977 Å, as DFT relaxed it. It started from the Crystallography Open Database's entry 1527371, which PET-MAD relaxed first."], "structure_relaxed_by_PET_MAD": {"cell_angstrom": [[4.574, -2.641, 0.0], [7.624, 13.204, 0.0], [0.0, 0.0, 30.811]], "elements": ["Al", "Al", "Al", "Al", "Al", "Al", "Al", "Al", "Al", "Al", "Ti", "Ti", "Ti", "Ti", "Ti", "Ti", "Ti", "Ti", "Ti", "Ti", "C", "C", "C", "C", "C", "C", "C", "C", "C", "C", "Ti", "Ti", "Ti", "Ti", "Ti", "Ti", "Ti", "Ti", "Ti", "Ti", "Al", "Al", "Al", "Al", "Al", "Al", "Al", "Al", "Al", "Al", "Ti", "Ti", "Ti", "Ti", "Ti", "Ti", "Ti", "Ti", "Ti", "Ti", "C", "C", "C", "C", "C", "C", "C", "C", "C", "C", "Ti", "Ti", "Ti", "Ti", "Ti", "Ti", "Ti", "Ti", "Ti", "Ti", "Al", "Al", "Al", "Al", "Al", "Al", "Ru", "Ru", "Ru", "Ru", "Ru", "Ru", "Al", "Al", "Al", "Al", "Al", "Al", "Ru", "Ru", "Ru", "Ru", "Ru", "Ru", "Al", "Al", "Al", "Al", "Al", "Al", "Ru", "Ru", "Ru", "Ru", "Ru", "Ru", "Al", "Al", "Al", "Al", "Al", "Al", "Ru", "Ru", "Ru", "Ru", "Ru", "Ru"], "positions_angstrom": [[8.068, 6.267, 16.984], [6.422, 8.477, 16.97], [5.176, 3.21, 17.011], [4.918, 6.259, 17.005], [5.112, 0.366, 17.019], [2.878, 4.511, 17.0], [3.168, -1.626, 16.961], [1.266, 0.328, 16.958], [9.048, 9.55, 16.91], [7.041, 11.285, 16.838], [9.198, 7.086, 14.626], [7.599, 9.686, 14.562], [7.616, 4.386, 14.707], [6.137, 7.025, 14.624], [6.044, 1.77, 14.643], [4.534, 4.439, 14.64], [4.583, -0.917, 14.616], [3.03, 1.765, 14.739], [10.671, 9.717, 14.568], [1.513, -0.95, 14.607], [10.672, 7.931, 13.435], [9.142, 10.553, 13.417], [9.149, 5.284, 13.527], [7.643, 7.907, 13.468], [7.596, 2.654, 13.5], [6.103, 5.272, 13.512], [6.1, -0.009, 13.51], [4.534, 2.647, 13.514], [4.59, -2.65, 13.446], [3.043, 0.004, 13.521], [7.629, 6.139, 12.349], [6.092, 8.78, 12.324], [6.078, 3.523, 12.36], [4.565, 6.168, 12.359], [4.56, 0.885, 12.365], [3.032, 3.523, 12.364], [3.058, -1.747, 12.313], [1.543, 0.886, 12.344], [9.145, 8.793, 12.297], [7.622, 11.444, 12.29], [9.148, 7.042, 10.059], [7.624, 9.683, 10.059], [7.624, 4.401, 10.059], [6.099, 7.042, 10.059], [6.099, 1.761, 10.059], [4.574, 4.401, 10.059], [4.574, -0.88, 10.059], [3.049, 1.761, 10.059], [10.673, 9.683, 10.059], [1.525, -0.88, 10.059], [7.623, 6.161, 7.792], [6.098, 8.802, 7.792], [6.098, 3.52, 7.792], [4.574, 6.161, 7.792], [4.574, 0.88, 7.792], [3.049, 3.52, 7.792], [10.672, 11.443, 7.792], [1.524, 0.88, 7.792], [9.148, 8.802, 7.792], [7.623, 11.443, 7.792], [10.672, 7.922, 6.618], [9.148, 10.563, 6.618], [9.148, 5.281, 6.618], [7.623, 7.922, 6.618], [7.623, 2.641, 6.618], [6.098, 5.281, 6.618], [6.098, -0.0, 6.618], [4.574, 2.641, 6.618], [12.197, 10.563, 6.618], [3.049, -0.0, 6.618], [9.148, 7.042, 5.5], [7.623, 9.683, 5.5], [7.623, 4.401, 5.5], [6.098, 7.042, 5.5], [6.098, 1.761, 5.5], [4.574, 4.401, 5.5], [4.574, -0.88, 5.5], [3.049, 1.761, 5.5], [10.672, 9.683, 5.5], [9.148, 12.324, 5.5], [6.74, 6.525, 19.244], [7.087, 3.596, 19.171], [11.158, 7.061, 19.244], [10.626, 13.279, 19.194], [10.879, 10.03, 19.182], [14.976, 13.495, 19.2], [9.134, 5.251, 18.947], [4.672, 4.75, 18.945], [8.739, 8.208, 18.893], [12.814, 11.923, 18.995], [8.699, 11.465, 18.757], [12.813, 14.964, 19.017], [8.97, 6.782, 21.139], [9.214, 3.709, 21.139], [8.722, 9.874, 21.086], [12.789, 13.399, 21.166], [13.036, 10.307, 21.114], [12.536, 16.48, 21.158], [6.93, 5.026, 21.189], [14.83, 15.156, 21.174], [6.688, 8.115, 21.179], [10.728, 11.629, 21.146], [11.008, 8.562, 21.165], [10.5, 14.711, 21.195], [6.813, 6.571, 23.206], [7.067, 3.49, 23.206], [11.133, 7.011, 23.206], [10.624, 13.173, 23.206], [10.878, 10.092, 23.206], [14.944, 13.613, 23.206], [9.1, 5.25, 23.206], [4.78, 4.81, 23.206], [8.846, 8.331, 23.206], [12.911, 11.853, 23.206], [8.591, 11.412, 23.206], [12.657, 14.934, 23.206], [8.973, 6.791, 25.311], [9.227, 3.71, 25.311], [8.718, 9.872, 25.311], [12.784, 13.393, 25.311], [13.038, 10.312, 25.311], [12.53, 16.474, 25.311], [6.94, 5.03, 25.311], [14.817, 15.154, 25.311], [6.686, 8.111, 25.311], [10.751, 11.632, 25.311], [11.006, 8.552, 25.311], [10.497, 14.714, 25.311]]}, "structure_relaxed_by_DFT": {"cell_angstrom": [[4.574, -2.641, 0.0], [7.624, 13.204, 0.0], [0.0, 0.0, 30.811]], "elements": ["Al", "Al", "Al", "Al", "Al", "Al", "Al", "Al", "Al", "Al", "Ti", "Ti", "Ti", "Ti", "Ti", "Ti", "Ti", "Ti", "Ti", "Ti", "C", "C", "C", "C", "C", "C", "C", "C", "C", "C", "Ti", "Ti", "Ti", "Ti", "Ti", "Ti", "Ti", "Ti", "Ti", "Ti", "Al", "Al", "Al", "Al", "Al", "Al", "Al", "Al", "Al", "Al", "Ti", "Ti", "Ti", "Ti", "Ti", "Ti", "Ti", "Ti", "Ti", "Ti", "C", "C", "C", "C", "C", "C", "C", "C", "C", "C", "Ti", "Ti", "Ti", "Ti", "Ti", "Ti", "Ti", "Ti", "Ti", "Ti", "Al", "Al", "Al", "Al", "Al", "Al", "Ru", "Ru", "Ru", "Ru", "Ru", "Ru", "Al", "Al", "Al", "Al", "Al", "Al", "Ru", "Ru", "Ru", "Ru", "Ru", "Ru", "Al", "Al", "Al", "Al", "Al", "Al", "Ru", "Ru", "Ru", "Ru", "Ru", "Ru", "Al", "Al", "Al", "Al", "Al", "Al", "Ru", "Ru", "Ru", "Ru", "Ru", "Ru"], "positions_angstrom": [[8.01, 6.3, 16.944], [6.355, 8.516, 16.934], [5.156, 3.196, 16.989], [4.905, 6.301, 16.99], [5.078, 0.378, 16.992], [2.887, 4.532, 16.991], [3.132, -1.673, 16.937], [1.266, 0.331, 16.929], [9.08, 9.442, 16.881], [7.162, 11.309, 16.8], [9.211, 7.081, 14.616], [7.62, 9.68, 14.552], [7.641, 4.387, 14.696], [6.152, 7.024, 14.626], [6.063, 1.77, 14.654], [4.55, 4.442, 14.643], [4.583, -0.924, 14.624], [3.046, 1.76, 14.738], [10.677, 9.709, 14.574], [1.525, -0.944, 14.602], [10.686, 7.931, 13.425], [9.152, 10.553, 13.41], [9.162, 5.28, 13.518], [7.652, 7.907, 13.459], [7.608, 2.654, 13.502], [6.113, 5.269, 13.521], [6.11, -0.01, 13.522], [4.548, 2.646, 13.517], [4.596, -2.651, 13.438], [3.056, 0.004, 13.518], [7.64, 6.134, 12.349], [6.097, 8.78, 12.321], [6.089, 3.525, 12.367], [4.577, 6.166, 12.358], [4.572, 0.883, 12.373], [3.04, 3.519, 12.373], [3.064, -1.746, 12.313], [1.554, 0.887, 12.351], [9.154, 8.791, 12.294], [7.633, 11.448, 12.289], [9.148, 7.042, 10.059], [7.624, 9.683, 10.059], [7.624, 4.401, 10.059], [6.099, 7.042, 10.059], [6.099, 1.761, 10.059], [4.574, 4.401, 10.059], [4.574, -0.88, 10.059], [3.049, 1.761, 10.059], [10.673, 9.683, 10.059], [1.525, -0.88, 10.059], [7.623, 6.161, 7.792], [6.098, 8.802, 7.792], [6.098, 3.52, 7.792], [4.574, 6.161, 7.792], [4.574, 0.88, 7.792], [3.049, 3.52, 7.792], [10.672, 11.443, 7.792], [1.524, 0.88, 7.792], [9.148, 8.802, 7.792], [7.623, 11.443, 7.792], [10.672, 7.922, 6.618], [9.148, 10.563, 6.618], [9.148, 5.281, 6.618], [7.623, 7.922, 6.618], [7.623, 2.641, 6.618], [6.098, 5.281, 6.618], [6.098, -0.0, 6.618], [4.574, 2.641, 6.618], [12.197, 10.563, 6.618], [3.049, -0.0, 6.618], [9.148, 7.042, 5.5], [7.623, 9.683, 5.5], [7.623, 4.401, 5.5], [6.098, 7.042, 5.5], [6.098, 1.761, 5.5], [4.574, 4.401, 5.5], [4.574, -0.88, 5.5], [3.049, 1.761, 5.5], [10.672, 9.683, 5.5], [9.148, 12.324, 5.5], [6.682, 6.522, 19.212], [7.066, 3.611, 19.15], [11.166, 7.073, 19.234], [10.603, 13.287, 19.167], [10.864, 10.002, 19.161], [14.934, 13.501, 19.176], [9.102, 5.288, 18.963], [4.638, 4.751, 18.936], [8.729, 8.19, 18.927], [12.782, 11.917, 18.972], [8.702, 11.464, 18.777], [12.767, 14.969, 19.012], [8.955, 6.785, 21.132], [9.187, 3.713, 21.108], [8.714, 9.875, 21.068], [12.77, 13.398, 21.137], [13.031, 10.309, 21.09], [12.51, 16.485, 21.132], [6.9, 5.029, 21.157], [14.804, 15.162, 21.131], [6.669, 8.117, 21.146], [10.723, 11.628, 21.116], [10.998, 8.562, 21.138], [10.481, 14.716, 21.154], [6.794, 6.574, 23.167], [7.048, 3.493, 23.167], [11.114, 7.014, 23.167], [10.606, 13.176, 23.167], [10.86, 10.095, 23.167], [14.926, 13.617, 23.167], [9.081, 5.254, 23.167], [4.761, 4.814, 23.167], [8.827, 8.335, 23.167], [12.893, 11.856, 23.167], [8.573, 11.416, 23.167], [12.639, 14.937, 23.167], [8.954, 6.794, 25.272], [9.208, 3.713, 25.272], [8.7, 9.875, 25.272], [12.766, 13.396, 25.272], [13.02, 10.316, 25.272], [12.512, 16.478, 25.272], [6.921, 5.034, 25.272], [14.799, 15.157, 25.272], [6.667, 8.115, 25.272], [10.733, 11.636, 25.272], [10.987, 8.555, 25.272], [10.479, 14.717, 25.272]]}, "notes_on_the_results": {"warnings": ["By PET-MAD's energies of known phases, these two would react, by 0.10 eV an atom. This is their contact before any new phase has grown."]}, "run_times": ["search of a film's placings with PET-MAD (128 atoms): 104 s on 16 vCPUs (AMD EPYC).", "r²SCAN+rVV10 relaxation of a slab, 5 runs (48 to 128 atoms): 71 to 1,397 s each on 16 vCPUs (Intel Xeon)."]}